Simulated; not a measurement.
{"formula": "CsCoPO4", "space_group": "P2_1/c", "property": "orbital make-up of the electronic states", "method": {"name": "r²SCAN+U (U = 2.3 eV on Co), with Löwdin's projections of the states", "program": "our DFT code", "known_error": "In our tests on eleven compounds of Cr to Ni, VASP's U, which acts on other orbitals than our DFT code's, gave the d states 1 to 9 points more of the valence edge, in one made the lowest empty state another band's, and moved the d states' centre up by up to 0.4 eV and the anion's p down by up to 0.6 in the five where those were compared, while another choice of orbitals often changes a share by 10 to 60% of itself."}, "notes": ["Our DFT code projects the states on free atoms' orbitals, made orthogonal by Löwdin's method, and our own script averages over energy, so counts and shares are approximate.", "A shell's centre is the mean energy of the middle 80% of its filled states, over all its element's atoms, and its marks are the means around their 10% and 90% points. Its count includes its share of the bonds, so a formally empty shell has one too.", "What a shell has below the lowest energy that is counted, as in the 2s bands of N, O and F, is left out, so its count can be short.", "Energies are from the valence-band top, and states are counted down to −12 eV, or −17 for Cs 5p. A shell may have gaps between its marks, so its centre is a mean and needn't be a level. Weight in a distant band can pull a mark far out, and the centre too.", "The U lowers the filled states of the shell that it acts on and raises the empty ones, so these figures depend on its size.", "The shares of the highest filled and the lowest empty state are means over any states that are degenerate with them. Those within 0.3 eV can differ, since a flatter band nearby can outweigh that state.", "The rest of the states lies in shells that aren't named, such as most elements' outer s, or in no orbital, as between the atoms. Most metals' empty p shells aren't projected on, so their neighbours' counts and shares take in part of that weight.", "The empty d shell of Cs isn't projected on, so the other atoms' shares take in part of that weight.", "These states are calculated without spin–orbit coupling, which would split Cs 5p.", "The remaining notes are on the crystal's structure and ground state.", "In our tests on oxides, the gap in r²SCAN with a U missed measured ones by 0.5 eV on average, and was about as often too wide as too narrow.", "r²SCAN+U can choose the wrong magnetic order, or give one to a crystal that really has none."], "caution": "The crystal's structure or ground state is in some doubt; see the notes after the results.", "structure": {"cell": {"a": 9.29, "b": 5.476, "c": 18.521, "beta": 90.3}, "sites": [["Cs", "4e", 0.1894, 0.2115, 0.2502], ["Cs", "4e", 0.292, 0.2434, 0.4964], ["Co", "4e", 0.084, 0.747, 0.5884], ["Co", "4e", 0.4102, 0.7077, 0.3325], ["P", "4e", 0.0828, 0.7517, 0.4033], ["P", "4e", 0.407, 0.7092, 0.1541], ["O", "4e", -0.0123, 0.5491, 0.8677], ["O", "4e", 0.0414, 0.503, 0.3692], ["O", "4e", 0.0557, 0.7476, 0.4843], ["O", "4e", 0.2422, 0.6927, 0.8887], ["O", "4e", 0.2913, 0.6988, 0.6008], ["O", "4e", 0.3489, 0.7317, 0.2316], ["O", "4e", 0.4405, 0.0604, 0.6366], ["O", "4e", 0.4559, 0.1349, 0.8555]], "relaxed_in": "r²SCAN+U (U = 2.3 eV on Co)", "starting_structure": "a measured one from the Crystallography Open Database"}, "values": {"filled_shells": {"Cs 5p": {"electrons_per_atom": 6.0, "centre_eV": -7.02, "lower_mark_eV": -7.3, "upper_mark_eV": -5.8}, "Co 3d": {"electrons_per_atom": 7.2, "centre_eV": -2.49, "lower_mark_eV": -5.4, "upper_mark_eV": -0.3}, "P 3p": {"electrons_per_atom": 1.1, "centre_eV": -5.64, "lower_mark_eV": -6.9, "upper_mark_eV": -2.9}, "O 2p": {"electrons_per_atom": 5.2, "centre_eV": -3.42, "lower_mark_eV": -7.0, "upper_mark_eV": -1.0}}, "shares_within_0.3_eV_of_the_valence_band_top_percent": {"Co 3d": 60, "O 2p": 38, "the rest": 2}, "shares_within_0.3_eV_of_the_conduction_band_bottom_percent": {"Co 3d": 85, "O 2p": 6, "P 3p": 1, "the rest": 8}, "shares_of_the_highest_filled_state_percent": {"Co 3d": 57, "O 2p": 42, "the rest": 1}, "shares_of_the_lowest_empty_state_percent": {"Co 3d": 85, "O 2p": 4, "P 3p": 2, "the rest": 8}, "other_spins_edge_below_the_valence_band_top_eV": 0.03, "other_spins_edge_above_the_conduction_band_bottom_eV": 0.06, "top_and_bottom_have_opposite_spins": false}, "ground_state": {"method": "r²SCAN+U", "program": "our DFT code", "energy_above_hull_meV_per_atom": 0, "magnetic_order": "ferrimagnetic", "kind_of_order_is_decided_in_this_method": false}, "notes_on_the_results": {"notes": ["The highest energy at which Cs 5p holds most of the states is −6.74 eV, and the next band begins 0.05 eV above that.", "The remaining notes are on the crystal's structure and ground state.", "The magnetic order is undecided, since the lowest states are too close to rank with confidence.", "The gap depends on the order: in r²SCAN+U and on the same k-points, another state, with opposed spins and no net moment, has a gap that is 0.08 eV wider.", "The electrons with a U may settle in several states, and this is the lowest that a search found in this cell."]}, "run_times": {"this_property": ["Our DFT code, r²SCAN+U single point with density of states (56 atoms, 45 k-points, 180-point k-mesh for the density of states, spin-polarised): 30 min on 16 vCPUs (AMD EPYC)."]}}